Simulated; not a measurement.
{"formula": "LiCe2I6", "space_group": "P-1", "property": "effective masses", "method": {"name": "r²SCAN+rVV10 without spin–orbit coupling or phonons, as the bare bands' conductivity masses, averaged over each edge's carriers at 300 K", "program": "The DFT code and BoltzTraP2 26.3.1"}, "notes": ["A carrier's mass is the harmonic mean over directions.", "The distance to the next band is the least at one k-point, among the states within 0.1 eV of the edge.", "A density-of-states mass is that of one band with both spins which would hold as many carriers.", "Spin–orbit coupling on its heavy atoms can change the masses markedly.", "The moments are held in their order, which a real crystal may have lost at 300 K. Another order, even of nearly the same energy, can halve or double a heavy mass.", "Values are capped at 50 mₑ. A heavier mass is only rough, and the interpolation's noise can make it far too light.", "Coordinates of k are in the reciprocal axes of the conventional cell.", "The remaining notes are on the crystal's structure and ground state.", "r²SCAN leaves the 4f electron of trivalent Ce at the Fermi level, which can make an insulator a metal. A partly filled 4f shell has several states in r²SCAN, and a calculation can end in one that is up to 0.1 eV per atom above the lowest.", "Beside the open 4f shell of trivalent Ce, Eu or Yb, the gap in r²SCAN+rVV10 usually opens at the 4f levels, and was 4 to 8 times too narrow in our tests on five oxides.", "r²SCAN+rVV10 can choose the wrong magnetic order, or give one to a crystal that really has none."], "caution": "Some of these results are doubtful; see the notes after them.", "structure": {"cell": {"a": 8.483, "b": 8.705, "c": 11.292, "alpha": 112.44, "beta": 95.59, "gamma": 105.09}, "sites": [["Li", "2i", 0.0043, 0.2523, 0.0052], ["Ce", "2i", 0.3209, 0.753, 0.3112], ["Ce", "2i", 0.3221, 0.2222, 0.3163], ["I", "2i", 0.0271, 0.9078, 0.3037], ["I", "2i", 0.0512, 0.4153, 0.3065], ["I", "2i", 0.2586, 0.5728, 0.0103], ["I", "2i", 0.2604, 0.0714, 0.0145], ["I", "2i", 0.365, 0.9058, 0.6312], ["I", "2i", 0.387, 0.4151, 0.6398]], "relaxed_in": "r²SCAN+rVV10", "starting_structure": "a calculated one from the Alexandria database"}, "values": {"electron_mass_mₑ": "over 50", "electron_masses_by_direction_mₑ": {"at 2° from b": 32, "at 10° from the normal to the bc plane": "over 50", "at 23° from the normal to the ab plane": "over 50"}, "electron_mass_within_layers_mₑ": "over 50", "electron_density_of_states_mass_mₑ": 14, "effective_density_of_conduction_states_at_300_K_per_cm3": 1.3e+21, "conduction_bottom_at": "zone-boundary point k = (0.5, −0.5, 0)", "distance_to_the_next_conduction_band_of_its_spin_eV": 0.0, "distance_to_the_conduction_bottom_of_the_other_spin_eV": 0.33, "hole_mass_mₑ": "over 50", "hole_masses_by_direction_mₑ": {"at 21° from b": 37, "at 6° from a": "over 50", "at 2° from the normal to the ab plane": "over 50"}, "hole_mass_within_layers_mₑ": "over 50", "hole_density_of_states_mass_mₑ": 11, "effective_density_of_valence_states_at_300_K_per_cm3": 8.9e+20, "valence_top_at": "zone-boundary point k = (0.5, 0, 0)", "distance_to_the_next_valence_band_of_its_spin_eV": 0.03, "distance_to_the_valence_top_of_the_other_spin_eV": 2.36}, "ground_state": {"method": "r²SCAN+rVV10", "program": "dft", "energy_above_hull_meV_per_atom": 48, "magnetic_order": "ferromagnetic", "kind_of_order_is_decided_in_this_method": false}, "notes_on_the_results": {"notes": ["Electrons, whose edge lies at the zone-boundary point k = (0.5, −0.5, 0): 31.6 mₑ at 2° from b, 130 at 10° from the normal to the bc plane and 350 at 23° from the normal to the ab plane, with a harmonic mean of 71. Within the layers the mass runs from 31.6 mₑ at 2° from b to 170 at 8° from [111], with a harmonic mean of 53, or 38.7 with the heavier counted as 50. Their density-of-states mass, that of one band with both spins which would hold as many carriers as all their valleys do, is 14.0 mₑ. At the edge's own wavevector, the next band of its spin lies 0.02 eV higher. Among the states within 0.1 eV of the edge, that vertical distance falls to zero. The other spin's edge lies about 0.33 eV higher.", "Holes, whose edge lies at the zone-boundary point k = (0.5, 0, 0): 36.7 mₑ at 21° from b, 58 at 6° from a and 960 at 2° from the normal to the ab plane, with a harmonic mean of 66. Within the layers the mass runs from 38.4 mₑ at 5° from b to 170 at 15° from [111], with a harmonic mean of 63, or 43.4 with the heavier counted as 50. Their density-of-states mass, that of one band with both spins which would hold as many carriers as all their valleys do, is 10.8 mₑ. At the edge's own wavevector, the next band of its spin lies 0.10 eV lower. Among the states within 0.1 eV of the edge, that vertical distance falls to about 0.03 eV. The other spin's edge lies about 2.36 eV lower.", "HSE06 puts the conduction bottom at zone-boundary point k = (0.5, 0, 0), so the electrons' masses may differ from these.", "HSE06 puts the valence top at zone-boundary point k = (0.5, −0.5, 0), so the holes' masses may differ from these.", "The gap of these bands, 0.37 eV, is well under HSE06's, 0.79, so their edges may be other states than the real ones, or have other shapes.", "The conduction band may be cerium's 4f, which r²SCAN misplaces.", "The remaining notes are on the crystal's structure and ground state.", "The crystal's relaxation began in space group C2/m with 9 atoms in the primitive cell, and didn't keep that symmetry.", "The magnetic order is undecided, since an order that lay near or below parallel spins in rougher runs has no final run on this structure."], "on_the_method": {"known_error": "We have no test on magnets or on bands as narrow as its electrons' and holes', whose masses depend strongly on the functional, and whose real carriers often hop as small polarons."}}, "run_times": {"this_property": ["r²SCAN+rVV10 single point with band energies, 5 runs (18 atoms, 60 k-points, spin-polarised): from 1.9 min (bands at 1 k-point) to 7.0 min (bands at 320 k-points) on 16 vCPUs (Intel Xeon), summing to 22 min.", "BoltzTraP2, band interpolation and Boltzmann transport (18 atoms, 20 bands, 282 irreducible k-points): 4 s on 4 vCPUs (Intel Xeon).", "Together these used 5.8 vCPU-hours."]}}